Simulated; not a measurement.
{"formula": "LaAu4Ge", "space_group": "Cmcm", "property": "electric field gradients and quadrupole couplings", "method": {"name": "r²SCAN", "program": "dft", "known_error": "These runs use's own PAW data, which differ from the ground state's."}, "notes": ["The gradients are for atoms at rest. Vzz is the tensor's principal value of largest size. A coupling is the size of eQVzz/h, for the isotope's tabulated quadrupole moment Q (Stone, IAEA, INDC(NDS)-0833, 2021). A site's number counts its element's sites in the structure's order.", "Spin–orbit coupling is left out, which can move the gradients at and beside Au. In our tests it moved some heavy elements' by next to nothing, and Bi's in Bi₂Se₃ by over half."], "caution": "Some of these results are doubtful; see the notes after them.", "structure": {"cell": {"a": 4.369, "b": 16.371, "c": 6.948}, "sites": [["La", "4c", 0, 0.3835, 0.25], ["Au", "4a", 0, 0, 0], ["Au", "4c", 0, 0.5687, 0.25], ["Au", "8f", 0, 0.1721, 0.0525], ["Ge", "4c", 0, 0.7374, 0.25]], "relaxed_in": "r²SCAN", "starting_structure": "a calculated one from the Alexandria database"}, "values": {"sites": {"La": {"Vzz_1e21_V_per_m2": -3.6, "asymmetry": 0.5, "isotope": "139La", "quadrupole_coupling_size_MHz": 17.9, "highest_NQR_line_MHz": 3.74}, "Au1": {"Vzz_1e21_V_per_m2": 18.0, "asymmetry": 0.77, "Vzz_axis": "at 70° to its shortest bond (to Au)", "isotope": "197Au", "quadrupole_coupling_size_MHz": 238, "highest_NQR_line_MHz": 130}, "Au2": {"Vzz_1e21_V_per_m2": -6.62, "asymmetry": 0.05, "Vzz_axis": "along a", "isotope": "197Au", "quadrupole_coupling_size_MHz": 87.6, "highest_NQR_line_MHz": 43.8}, "Au3": {"Vzz_1e21_V_per_m2": -18.8, "asymmetry": 0.52, "Vzz_axis": "along c (towards a neighbouring Au)", "isotope": "197Au", "quadrupole_coupling_size_MHz": 249, "highest_NQR_line_MHz": 130}, "Ge": {"Vzz_1e21_V_per_m2": 3.56, "asymmetry": 0.3, "isotope": "73Ge", "quadrupole_coupling_size_MHz": 16.9, "highest_NQR_line_MHz": 2.79}}}, "ground_state": {"method": "r²SCAN", "program": "dft", "energy_above_hull_meV_per_atom": 96, "magnetic_order": "none"}, "notes_on_the_results": {"notes": ["By Löwdin's projections in the DFT code, Au1's d orbitals hold 9.71 electrons, and dxy + dx²−y² − (dxz + dyz)/2 − dz² is 0.00, with z along the axis of Vzz; Au2's d orbitals hold 9.69 electrons, and dxy + dx²−y² − (dxz + dyz)/2 − dz² is −0.04, with z along the axis of Vzz; Au3's d orbitals hold 9.62 electrons, and dxy + dx²−y² − (dxz + dyz)/2 − dz² is +0.05, with z along the axis of Vzz. These counts move charge from anions to cations, so they compare only between sites with like neighbours, and to about 0.03 electron. A positive imbalance makes Vzz more positive, but uneven p orbitals, which aren't counted, often outweigh it.", "The gradient at Au1, Au2 and Au3 is less sure than the known error says. Those of linear gold(I) were 11 to 38% too small, and those of square-planar gold(III) up to 1.9 mm/s off, most of all where the measured one is near zero.", "At La and Ge, a coarser mesh of k-points may change the gradient by up to a quarter, or by 0.04 × 10²¹ V/m² where it is small."]}, "run_times": {"this_property": ["r²SCAN single point with electric field gradients (12 atoms, 756 k-points): 87 s on 4 vCPUs (Intel Xeon).", "r²SCAN single point with electric field gradients on a coarser k-mesh as a check (12 atoms, 360 k-points): 66 s on 4 vCPUs (Intel Xeon).", "r²SCAN single point (12 atoms, 360 k-points): 27 s on 16 vCPUs (Intel Xeon).", "Together these used 17 vCPU-minutes."]}}